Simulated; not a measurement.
{"formula": "K2CuMnBr6", "space_group": "I4/m", "property": "relaxed structure and formation energy", "method": {"name": "r²SCAN+U+rVV10 (U = 1.7 eV on Mn)", "program": "dft", "known_error": "On oxides and halides with a U in our tests, it missed measured formation enthalpies by 0.03 eV per atom and volumes by 2% on average. Its competing phases and elements may have used any of our builds. Put on one zero, their energies agreed within 0.13 meV per atom in nine of ten, but about one magnetic run in fifty ended in another state."}, "notes": ["The hull is built from a list of measured and predicted phases of these elements, in the same method. Most of those were relaxed by a learned potential and then loosely by DFT, which in a few left the potential's cell as it was.", "The energies of the metals with a U, and of O₂, F₂ and Cl₂, each have a shift that is fitted to measured formation enthalpies.", "A label such as Br1 counts that element's sites, in the structure's order.", "The formation energy is relative to bcc K, fcc Cu, Mn's fitted energy and solid Br₂.", "Our list of phases has no other structure of this formula, so none was compared.", "r²SCAN binds monovalent Cu in halides too weakly against divalent Cu and the metal, by 0.3 to 0.5 eV for each Cu atom in our tests against measurement. So it makes the real CuCl, CuBr and CuI unstable, and halides with less Cu too stable.", "r²SCAN+U+rVV10 can choose the wrong magnetic order, or give one to a crystal that really has none."], "caution": "Some of these results are doubtful; see the notes after them.", "values": {"formation_energy_eV_per_atom": -1.284, "energy_above_hull_meV_per_atom": 26, "band_gap_eV": 0.16, "gap_is_direct": false, "least_direct_gap_eV": 0.41, "density_g_per_cm3": 4.04, "volume_Å3_per_atom": 27.8, "magnetic_order": "ferrimagnetic", "kind_of_order_is_decided_in_this_method": true, "net_moment_μB_per_formula_unit": 4.0, "dimensions_of_bonding": 3, "is_polar": false, "nearest_neighbours_Å": {"Cu–Br": 2.44, "Mn–Br": 2.59, "K–Br": 3.38}, "neighbours": {"K": "8 Br (4 at 3.38 and 4 at 3.53 Å) [4 more Br at 4.17 Å]", "Cu": "6 Br (4 at 2.44 and 2 at 3.01 Å) [CuBr₆ octahedron, uneven bonds]", "Mn": "6 Br (2 at 2.59 and 4 at 2.68 Å) [MnBr₆ octahedron]", "Br1": "1 Mn at 2.59 Å, 1 Cu at 3.01 Å (Mn–Br–Cu 180°) and 4 K at 3.53 Å", "Br2": "1 Cu at 2.44 Å, 1 Mn at 2.68 Å (Cu–Br–Mn 153°) and 2 K at 3.38 Å"}, "lowest_mixture_of_other_formulas": [{"formula": "KCuBr3", "space_group": "P2_1/c", "share_of_atoms": 0.5, "formation_energy_eV_per_atom": -1.048, "structure_is_by_analogy": true}, {"formula": "KMnBr3", "space_group": "Pnma", "share_of_atoms": 0.5, "formation_energy_eV_per_atom": -1.572, "structure_is_from": "the Materials Project"}], "energy_above_that_mixture_meV_per_atom": 26}, "structure": {"cell": {"a": 7.042, "c": 11.212}, "sites": [["K", "4d", 0, 0.5, 0.25], ["Cu", "2a", 0, 0, 0], ["Mn", "2b", 0, 0, 0.5], ["Br", "4e", 0, 0, 0.2686], ["Br", "8h", 0.1774, 0.2983, 0]], "relaxed_in": "r²SCAN+U+rVV10 (U = 1.7 eV on Mn)", "before_relaxation": {"source": "a calculated one from the Open Quantum Materials Database", "space_group": "C2/m", "cell": {"a": 12.476, "b": 7.329, "c": 7.502, "beta": 125.26}, "sites": [["K", "4i", 0.2484, 0, 0.7457], ["Cu", "2a", 0, 0, 0], ["Mn", "2d", 0, 0.5, 0.5], ["Br", "4i", 0.2379, 0, 0.1768], ["Br", "8j", 0.0315, 0.2572, 0.2927]]}}, "notes_on_the_results": {"notes": ["DFT reaches this structure both by itself and after a learned potential has taken the relaxation's first steps. No distortion of lower symmetry was looked for, except any that an order of spins or orbitals brings, so the crystal may be unstable against one.", "The crystal's relaxation began in space group C2/m with 10 atoms in the primitive cell, and ended within 0.03 Å of the higher symmetry of space group I4/m.", "Through its 6 Br, Cu shares corners with 6 Mn. Through its 6 Br, Mn shares corners with 6 Cu. That count leaves out K.", "The gap depends on the magnetic order: on the k-points of the final runs in r²SCAN+U+rVV10, an order with opposed spins at +5.4 meV per Mn has a gap about 0.3 eV wider than the given order's.", "Occupations of the d shells' natural orbitals, out of 1 for each spin, with U = 1.7 eV on Mn: Mn, majority 1.00 × 3, 0.97 × 2 and minority 0.13, 0.10, 0.03 × 3.", "The electrons with a U may settle in several states, and this is the lowest that a search found in this cell.", "The band gap is indirect, from Γ to a point near k = (0.5, 0.01, 0.04). Both edges of the gap belong to the majority spin. The least direct gap within one spin lies at a point near k = (0.46, 0, 0.01). Here k is in the reciprocal axes of the conventional cell.", "The crystal has moments on Cu, which has no U, and in our tests on such compounds so narrow a gap in r²SCAN+U+rVV10 was typically a seventh of HSE06's."]}, "run_times": {"relaxation_and_ground_state": ["The learned potential PET-OMat, first guess at the structure, which DFT may not use (10 atoms): 10 s on 4 vCPUs (AMD EPYC).", "r²SCAN+U+rVV10 single point, 7 runs (spin-polarised): from 20 s (10 atoms, 36 k-points) to 31 s (20 atoms, 8 k-points, light settings) on 4 vCPUs (Intel Xeon), summing to 3.1 min.", "r²SCAN+U+rVV10 single point, 23 runs (spin-polarised): from 6 s (10 atoms, 48 k-points, light settings) to 58 s (40 atoms, 12 k-points, light settings) on 16 vCPUs, summing to 6.3 min.", "r²SCAN+U+rVV10 search for the lowest filling of the orbitals, 4 runs (spin-polarised, light settings): from 26 s (10 atoms, 2×2×2 k-mesh) to 54 s (20 atoms, 4 k-points) on 4 vCPUs (Intel Xeon), summing to 2.5 min.", "r²SCAN+U+rVV10 relaxation, 16 runs (spin-polarised): from 12 s (10 atoms, 144 k-points, 3 steps) to 1.7 min (40 atoms, 18 k-points, 5 steps) on 16 vCPUs (Intel Xeon), summing to 12 min.", "r²SCAN+U+rVV10 single point (10 atoms, 45 k-points, spin-polarised): 80 s on 4 vCPUs (Intel Xeon).", "r²SCAN+U+rVV10 single point, 7 runs (spin-polarised, light settings): from 20 s (10 atoms, 48 k-points) to 63 s (40 atoms, 12 k-points) on 16 vCPUs (Intel Xeon), summing to 4.3 min.", "r²SCAN+U+rVV10 single point with band energies, 3 runs (10 atoms, 175 k-points, spin-polarised): from 28 s (bands at 30 k-points) to 48 s (bands at 261 k-points) on 16 vCPUs (Intel Xeon), summing to 1.9 min.", "Together these used 7.0 vCPU-hours."]}}